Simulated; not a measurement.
{"formula": "Sr2(CN2)Cl2", "space_group": "C2/m", "property": "point defect", "of": {"defect": "interstitial Cl"}, "method": {"name": "HSE06 supercell at one k-point, with the atoms held where r²SCAN left them after a search in PBEsol, and corrected for its size", "program": "VASP 6.6.1, with our DFT code for the band gap and the permittivities, and pydefect 0.10.1 for the correction", "known_error": "This sort of defect wasn't checked systematically, but donors' levels deeper than 0.1 eV were 0.3 eV from measured ones on average, and anion vacancies' 0.5 eV; it binds localised holes less deeply than our study in r²SCAN, by up to 2 eV in the widest gaps."}, "notes": ["Charges from +1 to −1 were calculated, in a supercell of 56 atoms whose images lie 11.2 Å apart. There, at one mean-value k-point, away from Γ, VASP relaxed nine defect structures with PBEsol, and then, with r²SCAN, the best at each charge that the defect held. A relaxation stops, often at its first step in the second functional, once it is predicted to gain under 4 meV more in the first or 8 meV in the second, and that gain is counted. One that runs out of steps may have up to 50 meV left. The size correction (after Kumagai and Oba) uses a static permittivity of 6.3 to 7.9 by axis.", "Only its likeliest places were calculated, so a lower one may have been missed. Only the nearest neighbours are listed, so longer bonds may be left out.", "The remaining notes are on the crystal's structure and ground state.", "The gap in r²SCAN is typically 20 to 30% too narrow, by our tests."], "caution": "Some of these results are doubtful; see the notes after them.", "structure": {"cell": {"a": 9.655, "b": 4.267, "c": 7.275, "beta": 97.98}, "sites": [["Sr", "4i", 0.3179, 0, 0.2284], ["C", "2a", 0, 0, 0], ["N", "4i", 0.1151, 0, 0.946], ["Cl", "4i", 0.37, 0, 0.6488]], "relaxed_in": "r²SCAN", "starting_structure": "a measured one from the Crystallography Open Database"}, "values": {"host_band_gap_eV": 5.46, "stable_charges": null, "transition_levels": [{"charges": "+1/-1", "above_valence_band_eV": null, "below_conduction_band_eV": null}]}, "ground_state": {"method": "r²SCAN", "program": "our DFT code", "energy_above_hull_meV_per_atom": 0, "magnetic_order": "none"}, "notes_on_the_results": {"notes": ["VASP then ran HSE06 on three of the defect's structures and on the perfect cell, with the atoms held. Those are the states that were stable in r²SCAN or might become so, and the hybrid hasn't tested any other charge. The valence-band top is the perfect cell's highest level, moved by r²SCAN's step from its k-point to the true top, and the gap of 5.5 eV is HSE06's by our DFT code.", "As the Fermi level rises through the gap, the defect's charge seems to go from +1 to −1. (+1/−1) isn't settled: at a charge of 0, the study in r²SCAN, with self-interaction taken out, traps its hole, and the hybrid binds it less than that study does, and by under 0.6 eV if at all, on a structure from that study. Whatever that state's energy, the charges +1 and −1 cross 0.50 eV above the valence-band top and 4.97 eV below the conduction-band bottom, so the acceptor level is at least that deep. The charge of +1 may not be stable at all, since the state at a charge of 0 may lie lower.", "Counting from the valence-band top, the study from r²SCAN's energies, in the same gap, has (0/−1) at 1.14 eV. That study's energy at a charge of 0 isn't plain r²SCAN's, whose self-interaction tends to spread a carrier. The trapped hole's energy is taken from its orbital, as calculated in the same structure without that carrier.", "At a charge of −1, it has 5 Sr at 3.09 to 3.74 Å, 6 Cl at 3.11 to 3.63 Å, 2 N at 3.36 Å and 2 C at 3.70 Å. At a charge of +1, it has 1 N at 1.78 Å.", "At a charge of +1, HSE06 leaves a force of 0.8 eV/Å, net of any in the perfect cell, on an atom, so that state might gain up to some tenths of an eV by relaxing. With self-interaction taken out, the study in r²SCAN traps a hole 1.14 eV from the valence-band top, at a charge of 0. Methods can differ by half an eV or more on such a carrier, even on one structure.", "These further numbers aren't settled. A state at a charge of 0 isn't counted, since a carrier is bound less than in r²SCAN with its self-interaction taken out. If it is counted, then by HSE06's own states, at +1, 0 and −1, the metastable (0/−1) lies 0.44 eV above the valence-band top.", "No starting structure put a second hole into the first one's distortion, so a state with two may lie lower than any here, which would deepen its level or add one.", "HSE06 often makes so wide a gap too narrow, by a few tenths of an eV or, in the widest, by over 2 eV, so levels may lie further from one edge or both than is given, and one just inside the true gap may be missed."]}, "run_times": {"this_property": ["Our DFT code, r²SCAN single point (7 atoms, 72 k-points): 5 s on 4 vCPUs (AMD EPYC).", "Our DFT code, HSE06 single point with band energies (7 atoms, 36 k-points, bands at 3 k-points): 30 s on 16 vCPUs (Intel Xeon).", "Our DFT code, r²SCAN single point with band energies (7 atoms, 162 k-points, bands at 4 k-points): 5 s on 4 vCPUs (AMD EPYC).", "Our DFT code, r²SCAN DFPT Γ-point phonons, permittivity and Born charges with their ground state (7 atoms, 72 k-points, further k-points of its own for the field's response): 8 s on 16 vCPUs (AMD EPYC).", "pydefect, finite-size charge corrections, 20 runs: 2 to 3 s each on 4 vCPUs, summing to 49 s.", "Its runs, timed or not, include those on the perfect crystal, and the semilocal search for the defect's structures."]}}